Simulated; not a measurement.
{"formula": "RuPtSb6", "space_group": "C2/m", "property": "electric field gradients and quadrupole couplings", "method": {"name": "r²SCAN+rVV10", "program": "dft", "known_error": "In our tests on 74 crystals, 83 quadrupole couplings of various elements lay typically 10% from the measured ones, and within 25% four times in five, though small ones can be far off."}, "notes": ["The gradients are for atoms at rest. Vzz is the tensor's principal value of largest size. A coupling is the size of eQVzz/h, for the isotope's tabulated quadrupole moment Q (Stone, IAEA, INDC(NDS)-0833, 2021). A site's number counts its element's sites in the structure's order.", "Spin–orbit coupling is left out, which can move the gradients at and beside Pt and Sb. In our tests it moved some heavy elements' by next to nothing, and Bi's in Bi₂Se₃ by over half."], "caution": "Some of these results are doubtful; see the notes after them.", "values": {"sites": {"Ru": {"Vzz_1e21_V_per_m2": -1.75, "asymmetry": 0.26, "isotope": "101Ru", "quadrupole_coupling_size_MHz": 19.5, "highest_NQR_line_MHz": 5.77}, "Pt": {"Vzz_1e21_V_per_m2": null}, "Sb1": {"Vzz_1e21_V_per_m2": 2.65, "asymmetry": 0.69, "Vzz_axis": "towards a neighbouring Sb", "isotope": "121Sb", "quadrupole_coupling_size_MHz": 34.9, "highest_NQR_line_MHz": 9.7}, "Sb2": {"Vzz_1e21_V_per_m2": -29.6, "asymmetry": 0.61, "Vzz_axis": "along b", "isotope": "121Sb", "quadrupole_coupling_size_MHz": 388, "highest_NQR_line_MHz": 110}, "Sb3": {"Vzz_1e21_V_per_m2": -18.9, "asymmetry": 0.35, "Vzz_axis": "towards a neighbouring Ru", "isotope": "121Sb", "quadrupole_coupling_size_MHz": 248, "highest_NQR_line_MHz": 72.7}, "Sb4": {"Vzz_1e21_V_per_m2": -18.6, "asymmetry": 0.39, "Vzz_axis": "towards a neighbouring Ru", "isotope": "121Sb", "quadrupole_coupling_size_MHz": 244, "highest_NQR_line_MHz": 71.1}}}, "structure": {"cell": {"a": 13.167, "b": 9.325, "c": 9.321, "beta": 134.88}, "sites": [["Ru", "4e", 0.25, 0.25, 0], ["Pt", "4f", 0.25, 0.25, 0.5], ["Sb", "4i", 0.1527, 0, 0.5012], ["Sb", "4i", 0.168, 0, 0.8233], ["Sb", "8j", 0.0047, 0.3464, 0.6644], ["Sb", "8j", 0.1533, 0.1597, 0.1491]], "relaxed_in": "r²SCAN+rVV10", "starting_structure": "a calculated one from the Alexandria database"}, "ground_state": {"method": "r²SCAN+rVV10", "program": "dft", "energy_above_hull_meV_per_atom": 0, "magnetic_order": "none"}, "notes_on_the_results": {"notes": ["In 10²¹ V/m², Vzz comes out as −4.48 (asymmetry 0.49) at Pt. That isn't given as a value, since this run lacks the harder PAW data that we use for that element.", "By Löwdin's projections, Sb2's p orbital along the axis of Vzz holds 1.23 electrons, and the two across it 1.00 each on average; Sb3's p orbital along the axis of Vzz holds 1.18 electrons, and the two across it 1.04 each on average; Sb4's p orbital along the axis of Vzz holds 1.18 electrons, and the two across it 1.04 each on average. These counts move charge from anions to cations, so they compare only between sites with like neighbours, and to about 0.03 electron. In our tests such counts followed large changes of a gradient, but not always those of about 10%.", "At Ru, a coarser mesh of k-points may change the gradient by up to a quarter, or by 0.04 × 10²¹ V/m² where it is small.", "The remaining notes are on the crystal's structure and ground state.", "The ground state's bands, in r²SCAN+rVV10, touch or overlap only slightly, and that functional can close a real gap."]}, "run_times": {"this_property": ["r²SCAN+rVV10 single point with electric field gradients, 2 runs (16 atoms): 26 s (6×6×6 k-mesh) and 72 s (500 k-points) on 16 vCPUs.", "r²SCAN+rVV10 single point (16 atoms, 6×6×6 k-mesh): 41 s on 16 vCPUs (AMD EPYC).", "Together these used 37 vCPU-minutes."]}}